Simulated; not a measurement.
{"material": "amorphous SiO₂/largely crystalline HfO₂ with an oxide layer of B, at 10.9×10¹⁴ cations/cm²", "family": "thinner and thicker dipole layers between amorphous silica and largely crystalline hafnia", "design": {"dopant": "B", "codopant": null, "share": 50, "cations": 12}, "added_cations_1e14_per_cm2": {"B": 10.88}, "method": "Learned potentials made this structure. NEP89 quenched the two films, and PET-MAD relaxed them, and then, with every mass set to 25 u, melted the middle of the stack at 5000 K, held it at 3200 K for 4.5 ps, cooled it to 1400 K in 9 ps and then to 100 K, and relaxed it. r²SCAN at 500 eV (PAW, Γ point, dipole correction) then relaxed it for up to 12 steps, towards 0.12 eV/Å. Atoms tagged 0 stayed where the potentials put them, and those tagged 2 moved as one body. The undoped stacks' and crystalline oxides' values were calculated beforehand in the DFT code, with the same PAW files. A threshold shift is the vacuum step of a blank, which is the same stack with a layer of HfO₂, less this stack's. The blank's layer has as many cations as this one. What HSE06 adds to the blank is taken from a blank with eight. No cell was tested for whether bonds still join the silica to the hafnia.", "check_against_measurements": "At this dose the method failed its check. With La, Al and Y, mean shifts from the blank were 0.37 V off, where predicting no shift gives 0.29, though the three came out in the measured order. From the stack with no layer, which wasn't the check's zero, they were 0.20 V off. The measured values were interpolated or scaled from other doses, and the other elements and quantities are unchecked at this one. No measured shift was compared for B.", "limits": "There is no silicon channel, gate metal or fixed charge, and the layer was put at the interface by hand. The potentials have no explicit long-range electrostatics. PET-MAD's energies favour large dipoles more than r²SCAN's do, so it probably exaggerates differences between layers. The slab's free faces can set its gap. The melt's height is fixed by an assumed volume for each oxide, which the added thickness mostly repeats.", "note": "This is one small glass. Its step scatters from glass to glass by 0.6 to 1.2 V, depending on the layer, so only the mean of many is a prediction. A state's shares are as the DFT code divides it among the atoms, and another division would give other shares.", "zero_of_the_shifts": "The blank only adds HfO₂ to HfO₂, which should shift nothing, yet its vacuum step lies 0.41 ± 0.05 V from that of the stack with no layer, for an unknown cause. So the zero of these shifts is unsure by about that much, and those from the blank were mostly more negative than the measured ones. This layer's mean shift is negative from the blank and positive from the stack with no layer, so the calculation doesn't show which way it moves a threshold.", "threshold_shift_of_all_cells_V": {"mean": -0.184, "standard_error": 0.105, "cells": 127, "mean_from_the_stack_with_no_layer": 0.22}, "r2SCAN": {"vacuum_step_hafnia_less_silica_eV": -1.441, "slab_gap_eV": 4.37, "highest_filled_state_shares": {"O": 0.95, "Si": 0.0, "Hf": 0.05, "B": 0.0}, "lowest_empty_state_shares": {"O": 0.41, "Si": 0.0, "Hf": 0.57, "B": 0.03}, "threshold_shift_V": 0.184, "largest_force_left_eV_per_angstrom": 0.268, "dopants": {"B": {"effective_coordination_number": 2.97, "oxygen_bond_angstrom": 1.369, "share_of_its_oxygens_on_Si": 0.39, "share_of_its_oxygens_on_Hf": 0.45}}, "Si_O_Si_bridges": 42, "oxygens_on_one_Si": 12, "O_O_bonds": 0}, "HSE06_on_that_structure": {"vacuum_step_hafnia_less_silica_eV": -1.535, "slab_gap_eV": 5.461}, "structure_from_the_learned_potentials": {"cell_angstrom": [10.5, 10.5, 30.0], "elements": "O Si Si O O Si Si O O Si O O Si O O O O O Si O O O O O O O O O Si O O Si O O O Si Si O O O Si O O O Si O O Si O O Si Si Si O Si O O O O Si O O Si Si Si O Si Si O O O O Hf Hf O Hf Hf O O O Hf Hf O O O O O O O O O O Hf O O O Hf Hf Hf O O O O O O Hf O Hf O O O O O O O O O Hf Hf Hf O O O Hf O O O Hf O O Hf Hf Hf O O Hf O O Hf O O Hf O Hf O O O O B B B B O O B O B O O B B O O O O O O B B B B O O O", "tags": "100010111110100100110000101010101110111100001000010111000110101000100110121112112212122212122221121221112221121211222221211111121211212222111122111111111111111111111111111111", "positions_angstrom": [[10.12, 0.148, 10.032], [2.773, 7.508, 6.259], [5.548, 6.995, 7.063], [3.584, 1.217, 8.004], [1.991, 0.887, 9.889], [3.217, 6.475, 8.769], [10.236, 4.301, 10.525], [3.812, 2.451, 10.603], [4.572, 10.437, 9.974], [5.974, 10.085, 10.741], [7.697, 2.639, 9.397], [2.497, 7.604, 7.858], [0.612, 1.307, 10.602], [8.548, 8.969, 6.101], [0.393, 4.509, 6.837], [2.199, 9.433, 12.154], [6.854, 7.806, 7.575], [10.115, 5.268, 9.2], [3.555, 1.163, 9.624], [6.142, 8.479, 11.057], [9.142, 8.653, 8.671], [6.147, 5.694, 6.301], [2.276, 0.732, 5.871], [8.913, 0.657, 7.638], [10.407, 2.712, 10.211], [10.33, 0.14, 5.494], [0.953, 1.277, 12.203], [8.212, 4.478, 7.545], [2.053, 0.333, 12.951], [4.796, 1.503, 5.721], [8.956, 4.617, 11.507], [2.027, 4.667, 6.791], [3.032, 6.58, 10.331], [10.202, 8.772, 12.292], [4.876, 3.008, 13.232], [0.05, 9.358, 9.091], [6.59, 3.864, 9.548], [5.81, 0.338, 12.186], [0.409, 9.897, 16.39], [3.736, 3.76, 15.237], [6.69, 4.342, 7.002], [7.545, 0.778, 5.377], [4.416, 7.71, 6.106], [2.776, 3.269, 6.381], [10.263, 7.366, 14.929], [5.593, 3.934, 8.144], [2.401, 5.958, 5.823], [9.656, 5.201, 7.653], [9.346, 6.672, 7.042], [8.819, 7.157, 11.38], [8.824, 0.057, 6.106], [4.461, 3.45, 11.732], [1.137, 8.341, 11.657], [0.942, 8.378, 10.041], [1.202, 10.078, 6.199], [2.55, 5.073, 8.279], [4.798, 6.534, 8.423], [1.142, 4.678, 11.186], [5.854, 3.747, 10.967], [6.364, 1.635, 6.134], [7.296, 5.349, 9.741], [6.475, 1.238, 7.717], [7.876, 5.836, 11.189], [3.366, 1.736, 6.488], [7.773, 1.135, 8.7], [0.888, 9.844, 7.789], [2.336, 5.695, 11.499], [8.456, 7.984, 7.367], [6.737, 3.186, 5.889], [3.519, 4.743, 12.028], [7.261, 0.096, 9.878], [1.851, 8.677, 5.605], [5.947, 0.631, 19.419], [4.567, 2.142, 24.197], [6.205, 4.613, 20.985], [8.054, 3.726, 20.446], [4.843, 8.169, 20.581], [2.816, 0.994, 24.621], [0.904, 4.529, 18.546], [6.497, 7.246, 20.975], [2.814, 10.06, 23.093], [6.319, 10.058, 23.092], [0.81, 3.837, 15.951], [4.566, 3.395, 22.615], [6.516, 2.351, 20.108], [6.319, 8.685, 24.562], [9.817, 8.684, 24.573], [8.078, 8.647, 22.61], [6.178, 9.887, 20.966], [2.814, 6.246, 24.622], [9.58, 9.84, 20.828], [4.567, 0.671, 22.806], [9.814, 4.804, 23.098], [8.066, 5.923, 22.802], [6.318, 0.993, 24.62], [4.1, 1.539, 19.878], [8.3, 8.008, 20.626], [4.566, 7.393, 24.194], [2.599, 3.978, 16.809], [1.058, 8.647, 22.61], [8.069, 3.397, 22.613], [2.842, 4.609, 20.963], [10.348, 8.994, 18.468], [4.533, 6.723, 19.041], [1.066, 0.674, 22.805], [2.813, 4.806, 23.1], [4.565, 5.92, 22.807], [9.774, 0.539, 19.168], [8.23, 4.486, 18.649], [6.318, 3.435, 24.568], [9.764, 4.708, 21.03], [8.069, 0.674, 22.802], [1.23, 0.386, 19.487], [3.31, 5.979, 17.227], [1.065, 3.396, 22.618], [2.812, 8.686, 24.562], [6.316, 6.245, 24.62], [8.069, 2.141, 24.195], [6.316, 4.807, 23.097], [9.728, 3.696, 17.724], [4.568, 8.645, 22.61], [7.714, 8.3, 18.758], [9.434, 2.356, 19.752], [2.914, 0.645, 18.444], [9.326, 1.689, 17.229], [2.991, 9.394, 20.836], [0.941, 8.444, 14.603], [8.068, 7.393, 24.193], [7.733, 0.454, 18.34], [9.812, 3.433, 24.572], [1.093, 8.752, 20.334], [4.176, 7.914, 17.045], [1.063, 7.394, 24.194], [2.995, 9.393, 17.548], [9.813, 6.241, 24.622], [9.817, 10.055, 23.095], [9.816, 0.99, 24.623], [1.064, 5.921, 22.806], [4.604, 3.498, 20.496], [4.109, 4.311, 18.621], [1.586, 0.215, 14.503], [1.034, 5.46, 20.317], [2.816, 3.436, 24.573], [1.066, 2.14, 24.2], [4.867, 7.597, 12.918], [1.598, 6.91, 12.293], [9.065, 7.39, 13.808], [4.772, 9.714, 14.022], [5.694, 1.493, 16.392], [5.866, 7.491, 11.993], [4.555, 8.356, 14.009], [10.446, 4.84, 15.552], [6.197, 7.935, 16.893], [5.414, 9.067, 18.746], [10.372, 8.834, 17.122], [5.064, 1.827, 15.246], [8.014, 1.28, 17.254], [9.84, 7.75, 16.466], [2.375, 2.159, 17.425], [4.005, 5.662, 18.4], [0.986, 9.692, 15.157], [5.076, 0.998, 17.51], [6.566, 6.304, 12.042], [3.574, 0.877, 12.873], [10.108, 7.194, 20.628], [1.976, 7.112, 19.768], [7.08, 1.686, 16.376], [6.556, 8.392, 18.094], [4.544, 2.9, 14.552], [9.306, 7.763, 12.497], [4.742, 0.153, 13.032], [9.223, 4.771, 16.109], [0.447, 5.9, 14.868], [4.019, 7.801, 15.116]]}, "structure_after_r2SCAN": {"cell_angstrom": [10.5, 10.5, 30.0], "elements": "O Si Si O O Si Si O O Si O O Si O O O O O Si O O O O O O O O O Si O O Si O O O Si Si O O O Si O O O Si O O Si O O Si Si Si O Si O O O O Si O O Si Si Si O Si Si O O O O Hf Hf O Hf Hf O O O Hf Hf O O O O O O O O O O Hf O O O Hf Hf Hf O O O O O O Hf O Hf O O O O O O O O O Hf Hf Hf O O O Hf O O O Hf O O Hf Hf Hf O O Hf O O Hf O O Hf O Hf O O O O B B B B O O B O B O O B B O O O O O O B B B B O O O", "tags": "100010111110100100110000101010101110111100001000010111000110101000100110121112112212122212122221121221112221121211222221211111121211212222111122111111111111111111111111111111", "positions_angstrom": [[10.127, 0.139, 10.043], [2.773, 7.508, 6.259], [5.548, 6.995, 7.063], [3.584, 1.217, 8.004], [1.987, 0.901, 9.896], [3.217, 6.475, 8.769], [10.245, 4.3, 10.52], [3.856, 2.397, 10.605], [4.547, 10.39, 9.942], [5.942, 10.023, 10.704], [7.708, 2.642, 9.389], [2.497, 7.604, 7.858], [0.61, 1.304, 10.616], [8.548, 8.969, 6.101], [0.393, 4.509, 6.837], [2.196, 9.448, 12.116], [6.854, 7.806, 7.575], [10.115, 5.268, 9.2], [3.552, 1.135, 9.616], [6.162, 8.409, 10.895], [9.142, 8.653, 8.671], [6.147, 5.694, 6.301], [2.276, 0.732, 5.871], [8.913, 0.657, 7.638], [10.413, 2.71, 10.215], [10.33, 0.14, 5.494], [0.939, 1.272, 12.221], [8.212, 4.478, 7.545], [2.0, 0.298, 12.985], [4.796, 1.503, 5.721], [8.959, 4.619, 11.494], [2.027, 4.667, 6.791], [3.088, 6.514, 10.339], [10.221, 8.74, 12.254], [5.04, 2.888, 13.14], [0.05, 9.358, 9.091], [6.602, 3.87, 9.525], [5.707, 0.134, 12.207], [0.416, 9.509, 16.386], [4.009, 3.367, 15.247], [6.69, 4.342, 7.002], [7.545, 0.778, 5.377], [4.416, 7.71, 6.106], [2.776, 3.269, 6.381], [10.426, 7.066, 14.727], [5.593, 3.934, 8.144], [2.401, 5.958, 5.823], [9.656, 5.201, 7.653], [9.346, 6.672, 7.042], [8.825, 7.163, 11.28], [8.824, 0.057, 6.106], [4.499, 3.408, 11.719], [1.164, 8.33, 11.622], [0.962, 8.365, 10.011], [1.202, 10.078, 6.199], [2.55, 5.073, 8.279], [4.798, 6.534, 8.423], [1.15, 4.672, 11.188], [5.844, 3.797, 10.925], [6.364, 1.635, 6.134], [7.312, 5.354, 9.701], [6.475, 1.238, 7.717], [7.89, 5.835, 11.143], [3.366, 1.736, 6.488], [7.773, 1.135, 8.7], [0.888, 9.844, 7.789], [2.37, 5.657, 11.509], [8.456, 7.984, 7.367], [6.737, 3.186, 5.889], [3.516, 4.663, 12.067], [7.232, 0.124, 9.897], [1.851, 8.677, 5.605], [6.157, 0.096, 19.158], [4.782, 1.532, 24.01], [6.423, 4.024, 20.812], [8.28, 3.094, 20.287], [5.076, 7.666, 20.385], [3.031, 0.384, 24.434], [1.09, 4.035, 18.317], [6.715, 6.721, 20.788], [3.029, 9.45, 22.906], [6.534, 9.448, 22.905], [1.076, 3.594, 15.66], [4.782, 2.785, 22.428], [6.671, 1.846, 19.785], [6.534, 8.075, 24.375], [10.032, 8.074, 24.386], [8.293, 8.037, 22.423], [6.375, 9.375, 20.745], [3.03, 5.636, 24.435], [9.82, 9.199, 20.664], [4.782, 0.061, 22.619], [10.029, 4.194, 22.911], [8.281, 5.313, 22.615], [6.533, 0.383, 24.433], [4.299, 0.979, 19.63], [8.532, 7.427, 20.428], [4.781, 6.783, 24.007], [2.773, 3.552, 16.718], [1.274, 8.037, 22.423], [8.284, 2.787, 22.426], [3.04, 4.012, 20.781], [10.583, 8.357, 18.375], [4.778, 6.218, 18.89], [1.281, 0.064, 22.618], [3.028, 4.196, 22.913], [4.78, 5.31, 22.62], [9.981, -0.025, 19.046], [8.521, 3.878, 18.478], [6.533, 2.825, 24.381], [9.991, 4.076, 20.837], [8.284, 0.064, 22.615], [1.442, -0.147, 19.297], [3.494, 5.544, 17.093], [1.281, 2.786, 22.431], [3.028, 8.076, 24.375], [6.532, 5.635, 24.434], [8.284, 1.531, 24.008], [6.532, 4.197, 22.91], [9.935, 3.371, 17.319], [4.783, 8.035, 22.423], [7.93, 7.754, 18.551], [9.448, 1.506, 20.004], [3.072, 0.176, 18.216], [9.561, 1.361, 17.218], [3.203, 8.83, 20.668], [1.035, 8.239, 14.499], [8.283, 6.783, 24.006], [7.977, -0.084, 18.092], [10.027, 2.823, 24.384], [1.323, 8.163, 20.172], [4.38, 7.444, 16.87], [1.278, 6.784, 24.007], [3.171, 8.895, 17.379], [10.028, 5.631, 24.435], [10.032, 9.445, 22.908], [10.032, 0.38, 24.436], [1.279, 5.311, 22.619], [4.817, 2.937, 20.299], [4.298, 3.831, 18.449], [1.435, 0.07, 14.499], [1.234, 4.883, 20.158], [3.032, 2.826, 24.386], [1.281, 1.53, 24.013], [4.768, 7.591, 12.664], [1.636, 6.906, 12.254], [9.179, 7.193, 13.682], [4.606, 9.524, 14.026], [5.972, 1.132, 16.196], [5.842, 7.451, 11.841], [4.511, 8.162, 13.878], [10.677, 4.54, 15.206], [6.409, 7.379, 16.674], [5.635, 8.555, 18.494], [10.526, 8.319, 17.032], [5.444, 1.525, 15.005], [8.261, 0.891, 17.152], [10.055, 7.258, 16.309], [2.484, 1.698, 17.222], [4.214, 5.187, 18.245], [0.966, 9.456, 15.116], [5.303, 0.536, 17.226], [6.581, 6.298, 12.001], [3.529, 0.838, 13.004], [10.324, 6.566, 20.466], [2.211, 6.522, 19.631], [7.351, 1.389, 16.294], [6.784, 7.851, 17.866], [4.809, 2.618, 14.453], [9.354, 7.698, 12.408], [4.648, 0.009, 13.071], [9.424, 4.405, 15.708], [0.624, 5.621, 14.516], [4.142, 7.434, 14.943]]}, "run_times": ["melt and quench of 2 cells with the learned potential PET-MAD, 64 runs (174 atoms): 2,327 to 4,877 s each on 4 vCPUs (AMD EPYC, Intel Xeon).", "r²SCAN relaxation, 128 runs (174 atoms): 106 to 581 s each on 16 vCPUs (AMD EPYC, Intel Xeon).", "HSE06 single point, 4 runs (174 atoms): 406 to 969 s each on 16 vCPUs (AMD EPYC, Intel Xeon)."]}